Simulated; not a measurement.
{"formula": "K2La2PaS6", "space_group": "C2/m", "property": "relaxed structure and formation energy", "method": {"name": "r²SCAN+rVV10", "program": "dft", "known_error": "On compounds of Pa to Cm in our tests, with or without rVV10, it missed over 50 measured formation enthalpies by 0.07 to 0.08 eV per atom and 147 volumes by 2.2% on average. Its competing phases and elements may have used any of our builds. Put on one zero, their energies agreed within 0.13 meV per atom in nine of ten, but about one magnetic run in fifty ended in another state."}, "notes": ["A learned potential took the relaxation's first steps, and DFT finished it. No distortion of lower symmetry was looked for, except any that an order of spins or orbitals brings, so the crystal may be unstable against one.", "The values with spin–orbit coupling rest on a further run, with no atom moved and the spins started along c. All the others leave it out. With Pa to Cm we haven't tested the coupling's effect on the formation energy against measurement, and it can differ much between functionals and between programs.", "The hull is built from a list of measured and predicted phases of these elements, in the same method. Most of those were relaxed by a learned potential and then loosely by DFT, which in a few left the potential's cell as it was.", "In our tests the cohesive energies of Th to Cm missed by up to 1 eV per atom.", "A label such as S1 counts that element's sites, in the structure's order.", "The formation energy is relative to bcc K, double hcp La, tetragonal Pa and orthorhombic S₈.", "Our list of phases has no other structure of this formula, so none was compared.", "Few compounds of Pa have been made, so a missing competing phase is likelier than usual.", "A partly filled 5f shell has several states in r²SCAN, and a calculation can end in one that is up to 0.1 eV per atom above the lowest, with another gap and another ranking of the magnetic orders.", "The moments on protactinium are the spins alone, without the orbital moment, which opposes the spin and is usually as large or larger. The real moments on protactinium, and their order, may be quite different, or they may vanish.", "Protactinium has no stable isotope, so this crystal is radioactive.", "With spin–orbit coupling a gap in r²SCAN+rVV10 is usually too narrow, so it needn't be nearer the real one than the gap without.", "r²SCAN+rVV10 can choose the wrong magnetic order, or give one to a crystal that really has none."], "caution": "Some of these results are doubtful; see the notes after them.", "values": {"formation_energy_eV_per_atom": -2.097, "energy_above_hull_meV_per_atom": 57, "cohesive_energy_eV_per_atom": 5.34, "band_gap_eV": 0.75, "gap_is_direct": false, "least_direct_gap_eV": 0.79, "density_g_per_cm3": 3.86, "volume_Å3_per_atom": 30.51, "magnetic_order": "ferromagnetic", "kind_of_order_is_decided_in_this_method": false, "net_moment_μB_per_formula_unit": 1.0, "formation_energy_with_spin_orbit_eV_per_atom": -2.097, "band_gap_with_spin_orbit_eV": 0.63, "dimensions_of_bonding": 3, "is_polar": false, "nearest_neighbours_Å": {"Pa–S": 2.73, "La–S": 2.88, "K–S": 3.22}, "neighbours": {"K": "6 S (4 at 3.22 and 2 at 3.29 Å) [KS₆ octahedron, angles 77 to 101°]", "La": "6 S (2 at 2.88, 2 at 2.90 and 2 at 2.91 Å) [LaS₆ octahedron, angles 81 to 98°]", "Pa": "6 S (2 at 2.73 and 4 at 2.76 Å) [PaS₆ octahedron, angles 86 to 94°]", "S1": "1 Pa at 2.73 Å, 2 La at 2.90 Å and 2 K at 3.22 Å", "S2": "1 Pa at 2.76 Å, 2 La at 2.88 and 2.91 Å and 2 K at 3.22 and 3.29 Å"}, "lowest_mixture_of_other_formulas": [{"formula": "KLaS2", "space_group": "R-3m", "share_of_atoms": 0.364, "formation_energy_eV_per_atom": -2.205, "structure_is_from": "the Materials Project"}, {"formula": "La2PaS5", "space_group": "Pnma", "share_of_atoms": 0.364, "formation_energy_eV_per_atom": -2.365, "structure_is_by_analogy": true}, {"formula": "K2PaS3", "space_group": "C2/m", "share_of_atoms": 0.273, "formation_energy_eV_per_atom": -1.804, "structure_is_from": "Alexandria"}], "energy_above_that_mixture_meV_per_atom": 57}, "structure": {"cell": {"a": 7.325, "b": 12.548, "c": 7.701, "beta": 108.51}, "sites": [["K", "4g", 0, 0.1698, 0], ["La", "4h", 0, 0.3349, 0.5], ["Pa", "2c", 0, 0, 0.5], ["S", "4i", 0.2446, 0, 0.2961], ["S", "8j", 0.2257, 0.1611, 0.7029]], "relaxed_in": "r²SCAN+rVV10", "before_relaxation": {"source": "a calculated one from the Alexandria database", "space_group": "C2/m", "cell": {"a": 7.343, "b": 12.573, "c": 7.861, "beta": 108}, "sites": [["K", "4g", 0, 0.1684, 0], ["La", "4h", 0, 0.3347, 0.5], ["Pa", "2c", 0, 0, 0.5], ["S", "4i", 0.2453, 0, 0.3016], ["S", "8j", 0.2223, 0.1604, 0.6975]]}}, "notes_on_the_results": {"notes": ["Through its 6 S, La shares edges with 3 La and 3 Pa. Through its 6 S, Pa shares edges with 6 La. That count leaves out K.", "The magnetic order is undecided, since the lowest states are too close to rank with confidence.", "The band gap is indirect, from Γ to the zone-boundary point k = (0, 1, 0). Both edges of the gap belong to the majority spin. The least direct gap within one spin lies at the zone-boundary point k = (0, 1, 0). r²SCAN puts the filled 5f levels of protactinium too high and the empty ones too low, so the real gap may be much wider than r²SCAN's. Here k is in the reciprocal axes of the conventional cell."]}, "run_times": {"relaxation_and_ground_state": ["The learned potential PET-MAD, first guess at the structure, which DFT may not use (11 atoms): 10 s on 4 vCPUs (AMD EPYC).", "r²SCAN+rVV10 single point, 2 runs (11 atoms): 25 s (63 k-points, light settings) and 36 s (30 k-points, spin-polarised) on 4 vCPUs (Intel Xeon).", "r²SCAN+rVV10 single point, 11 runs (spin-polarised): from 5 s (11 atoms, 63 k-points, light settings) to 18 s (11 atoms, 120 k-points) on 16 vCPUs, summing to 1.8 min.", "r²SCAN+rVV10 relaxation (11 atoms, 63 k-points, spin-polarised, 5 steps): 14 s on 16 vCPUs (Intel Xeon).", "r²SCAN+rVV10 single point with band energies, 3 runs (11 atoms, spin-polarised): from 12 s (32 k-points, bands at 14 k-points) to 20 s (120 k-points, bands at 137 k-points) on 16 vCPUs, summing to 48 s.", "r²SCAN+rVV10+SOC single point with band energies, 2 runs (11 atoms, 32 k-points): 15 s (with a search for the band edges over many further k-points) and 28 s (bands at 14 k-points) on 16 vCPUs.", "Together these used 62 vCPU-minutes."]}}